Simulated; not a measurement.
{"step": "NiCp(NO)* → Ni(NO)* + (Cp)*", "covered_by": "N(CH3)2*, 3 in the cell, or 2.6 a nm²", "abbreviations": {"Cp": "cyclopentadienyl, C5H5"}, "face": "NiSi₂(111)", "about": "Part of a network of reactions for the thermal atomic layer deposition of NiSi2 on itself. The slab was cut from the crystal at rev-vdW-DF2's lattice (a = 5.437 Å), and is 10.9 Å thick, with its lowest 50% of atoms held and Si outermost. In rev-vdW-DF2 it had the lowest surface energy of 18 endings of 9 low-index faces that aren't polar, each in its smallest cell, at chemical potentials midway between those of the film's equilibria with its two neighbouring solids. In rev-vdW-DF2's tests of this slab with Cl, CO and an adatom, a finer k-mesh than the energies' moved an energy of adsorption by up to 0.02 eV (2.5%), a wider cell (where the site was the same) by 0.009 eV (1.1%), and more held layers by 0.01 eV (1.2%), where the percentages are of those energies' mean size.", "method": "Plane-wave PAW DFT in our DFT code. rev-vdW-DF2 made the structures and vibrations, from starts that learned potentials proposed, and r²SCAN+rVV10, optB88-vdW and RPBE are single points on those structures. optB88-vdW is close kin to rev-vdW-DF2, so their agreement shows little. RPBE has no dispersion, so it binds large fragments too weakly, to the slab and to each other. A star marks what is adsorbed. Energies are electronic, with no zero-point energy unless they say so. PET-MAD ran with D3 dispersion. The slab is Ni36Si72, with its lowest 54 atoms held, in a cell of 1.15 nm² by 27.5 Å, with a dipole correction. Its k-mesh is 2×2 shifted for structures and 3×3 shifted for energies, which are extrapolated from a Gaussian smearing of 0.2 eV. Each energy had a search for lower electronic states. rev-vdW-DF2's also tested for a magnet, and the other methods have spin only where it found one. In a bond or a structure the slab's atoms are marked (s) and the layer's (l), and z is from the slab's highest atom under the layer alone. Atoms count as bonded within 1.22 times the sum of their covalent radii plus 0.1 Å, and hollows of different stacking aren't told apart. Wavenumbers are with the slab held still, so by the reduced mass the stretch of a bond to one of its atoms is too low, by up to about half where that atom is much the lighter. The layer is held still too, so the stretch of a heavy atom's bond to one of its light atoms can be several times too low. The layer's copies are spectators, and whatever the equation names is added to them. Every structure has that same count, which stay whole on the slab but are arranged anew, and its energy is taken against the layer alone, as its own search arranged it, which needn't be the lowest way. What is added can squeeze the spectators into the rest of a small cell, which can cost more than on a wide face at this coverage. Only a metal atom that is added, bare or in a complex, may bond to spectators, and not if one of its ligands is their like. Any other bond to one counts as another species, and so as another step. Whether such a layer would form, or last at a process's temperature, isn't tested here. Each reactant and product is at its lowest found, in a cell of its own with the whole layer. But NiCp(NO)* was sought by landing the free molecule, so a lower form may lie behind a barrier. A path may pass through such a form, and the values still count from the given one.", "the_layer_alone_in_rev-vdW-DF2": {"copies_by_their_bonds": {"N to 1 Si": 3}}, "search": "The learned potential PET-MAD began 32 scans, tried tops in 64 further arrangements of the spectators, and refined the lowest. A further search put DFT's top on the clean face among the spectators. DFT tried only the lowest few paths, and a lower one may exist. Moves between sites, of the spectators too, are taken to be faster than the step.", "known_errors": ["Against 15 barriers of small molecules on Ru, Rh, Ir and NiAl, derived from measurements (three are those of functionals that match molecular beams, one of them RPBE), the mean absolute error was 0.41 eV (46% of the mean size) in rev-vdW-DF2, 0.50 (55%) in r²SCAN+rVV10, 0.35 (39%) in optB88-vdW and 0.16 (18%) in RPBE. On average rev-vdW-DF2 put the 7 from the gas 0.56 eV (77%) too low, the 5 splittings on the surface 0.29 eV (31%) too low and the 3 recombinations 0.28 eV (22%) too high. In rev-vdW-DF2, 29 differences between them of over 0.2 eV (0.87 on average) were 58% off, and 86% had the right sign. So rev-vdW-DF2 missed our pass mark (0.2 eV and 25%, with differences under 50% off and 85% right in sign). RPBE met it. Trends between faces are barely tested. No measured case had a halogen, a precursor or a large ligand, or was on Mo or a silicide.", "In all 26 whole reactions that were checked against tabulated enthalpies (of metal halides, carbonyls and RuO₄), all four methods put the way from the gaseous precursor to the film too far uphill, by a mean 1.6 to 1.9 eV a molecule (47% to 57% of the mean size). Their spread doesn't show this error, and how it's shared among the steps is unknown.", "That check is of clean faces. Among spectators only two values were checked, water's binding among O on Ru and CO's barrier to burning among O on Rh (with 0.44 of a layer, against the measured 0.5), and the mean absolute error was 0.18 eV (20% of the mean size) in rev-vdW-DF2, 0.33 (37%) in r²SCAN+rVV10, 0.18 (21%) in optB88-vdW and 0.27 (30%) in RPBE. These are too few for a pass.", "A lower arrangement may exist. A fragment that is no step's reactant has seldom had such a start.", "Of 161 random states and tops on covered faces, a search twice as long from another seed found one lower by over 0.1 eV for 29 (18%), by 1.12 eV at most, and only a higher one for 25. It found one for 1 of the 2 that had none.", "In 14 random cases with no spin in the narrower cells, VASP's r²SCAN+rVV10 gave the saddles' heights over their two ends within 0.008 eV of this program's on average (1.0% of their mean size), and 0.04 eV at worst."], "outcome": "The top is a saddle that was converged on DFT's forces, with a negative curvature along its mode. DFT relaxations from its two sides gave the structures before and after it. Those could stop at 0.05 eV/Å, so either may be a shelf and no true minimum.", "top_above_the_reactants_eV": {"covered": {"rev-vdW-DF2": 0.34, "r²SCAN+rVV10": 0.46, "optB88-vdW": 0.42, "RPBE": 0.49, "range": "0.15 eV, 35% of their mean size (0.12 eV without RPBE)"}, "clean": {"rev-vdW-DF2": 0.23, "r²SCAN+rVV10": 0.38, "optB88-vdW": 0.29, "RPBE": 0.17}}, "top_above_the_free_molecule_eV": {"covered": {"rev-vdW-DF2": -0.89, "r²SCAN+rVV10": -1.04, "optB88-vdW": -1.06, "RPBE": 1.13, "range": "2.19 eV, 213% of their mean size (0.17 eV without RPBE)", "signs": "differ, but only by RPBE's"}, "clean": {"rev-vdW-DF2": -1.31, "r²SCAN+rVV10": -1.46, "optB88-vdW": -1.43, "RPBE": -0.02}}, "rise_of_the_top_from_the_clean_face_eV": {"rev-vdW-DF2": 0.42, "r²SCAN+rVV10": 0.42, "optB88-vdW": 0.37, "RPBE": 1.15, "range": "0.78 eV, 132% of their mean size (0.05 eV without RPBE)", "signs": "agree"}, "entrance": "PET-MAD pressed the molecule through the layer onto the slab and lifted it off in several ways, and DFT relaxed only the highest point of the lowest one or two, with the height of its centre held and springs that keep its bonds from stretching far, which can raise it. A point whose layer then moved by over 0.8 Å is passed over, so the easiest way in may be lower. It lay 5.1 Å from the slab, and at -0.22 eV against the free molecule in rev-vdW-DF2. So no clear barrier over the gas was seen, but the potential may hide one further in. The layer moved by up to 0.3 Å in that relaxation, so a point further in may lie higher.", "rates": {"about": "By transition-state theory, at kT/h over the highest in free energy of the top and the two sides, with no tunnelling, diffusion or count of equivalent paths. Where two fragments meet, a constant is per site, and is to be multiplied by both coverages. The adsorbate's atoms vibrate harmonically on a rigid slab, with imaginary modes and those under 50 cm⁻¹ raised to that, which understates the entropy of what is loosely bound. They leave out the layer's own vibrations and the entropy of its arrangements. The products apart have no energy here, so no rise to them is counted.", "°C": [200, 300, 400], "forward": {"rev-vdW-DF2_zero_point_change_to_the_top_eV": -0.02, "rev-vdW-DF2_prefactor_over_the_top_at_300_°C_per_s": "5.1e+12", "log10_rate_constant_per_s": {"rev-vdW-DF2": [9.3, 9.9, 10.4], "r²SCAN+rVV10": [8.0, 8.8, 9.4], "optB88-vdW": [8.5, 9.2, 9.8], "RPBE": [7.7, 8.6, 9.2], "range": [1.6, 1.3, 1.2], "range_without_RPBE": [1.3, 1.1, 1.0]}}, "from_the_gas": {"about": "Of an ideal gas that is trapped at every collision, and then either leaves or takes this step, on 15 sites a nm². It assumes a free way to where the path begins, which may be a ready hole in the layer, so the real chance may be orders of magnitude lower.", "collisions_per_site_and_s_at_10_Pa": [6500.0, 5900.0, 5500.0], "log10_chance_per_collision_if_the_way_in_is_free": {"rev-vdW-DF2": [0.0, 0.0, 0.0], "r²SCAN+rVV10": [0.0, 0.0, 0.0], "optB88-vdW": [0.0, 0.0, 0.0], "RPBE": [-17.0, -14.8, -13.3], "range": [17.0, 14.8, 13.3], "range_without_RPBE": [0.0, 0.0, 0.0]}}}, "in_rev-vdW-DF2": {"apart": {"NiCp(NO)*": "Ni to 1 Si; N to 1 Ni and 1 Si; O to 1 Si"}, "along_the_path": {"before": {"eV_against_the_top_on_the_structures_mesh": -0.03, "parting_Ni1–C4_Å": 2.04, "bonded": "Ni to 1 Ni and 2 Si; C to 1 Si; N to 1 Si"}, "top": {"eV_against_the_top_on_the_structures_mesh": 0.0, "parting_Ni1–C4_Å": 2.15, "bonded": "Ni to 1 Ni and 3 Si; C to 1 Si; N to 1 Si"}, "after": {"eV_against_the_top_on_the_structures_mesh": -0.31, "parting_Ni1–C4_Å": 3.24, "bonded": "Ni to 3 Ni and 4 Si; C to 1 Si; N to 1 Si"}}, "at_the_top": {"bonds_to_the_slab_Å": {"Ni1–Si(s)": [2.22, 2.43, 2.71], "Ni1–Ni(s)": [2.58], "C10–Si(s)": [2.0], "N12–Si(s)": [1.92]}, "own_bonds_Å": {"Ni1–C4": 2.15, "C2–C4": 1.4, "C4–C6": 1.46, "C6–C8": 1.36, "C2–C10": 1.49, "C8–C10": 1.49, "Ni1–N12": 1.87, "N12–O13": 1.23}, "bader_charge_e": -1.29, "bader_charges_e": {"Ni1": 0.18, "C2": -0.08, "C4": -0.11, "C6": -0.04, "C8": -0.05, "C10": -0.53, "N12": -0.44, "O13": -0.47}, "work_function_eV": {"the_layer_alone": 3.94, "with_it": 4.02}, "wavenumbers_cm-1": "63i 72 87 89 131 145 171 194 231 236 274 346 367 544 549 610 712 754 787 801 864 890 899 936 978 1012 1050 1087 1170 1252 1347 1363 1394 1504 2963 3080 3113 3132 3136", "to_the_nearest_spectators_Å": ["H11–H(l) 1.96", "H9–H(l) 2.13", "H3–C(l) 2.69"], "structure_Å": "Ni1 0.00 0.00 1.02; C2 1.52 -1.51 2.31; H3 1.08 -2.50 2.30; C4 0.98 -0.37 2.90; H5 0.06 -0.33 3.49; C6 2.02 0.65 2.93; H7 1.89 1.65 3.34; C8 3.16 0.16 2.36; H9 4.08 0.71 2.23; C10 2.94 -1.25 1.93; H11 3.63 -1.94 2.45; N12 -1.43 1.07 1.56; O13 -1.86 1.22 2.71; Si(s) -0.42 0.57 -1.60; Ni(s) 1.49 -0.60 -1.01; Si(s) -0.36 -1.85 -0.16; Si(s) 1.48 1.56 -0.12; Si(s) 3.37 -1.63 0.01; Si(s) -2.25 1.64 -0.07; H(l) 3.87 -3.87 2.19; H(l) 6.03 -0.15 2.05; C(l) 0.17 -5.02 2.55"}}, "notes": ["In RPBE the reactant lies above the free molecule at this structure, so barriers and rates from that state mean little there."], "run_times": ["a search for a fragment's layers with the learned potential PET-MAD (189 atoms): 6,676 s on 16 vCPUs (AMD EPYC).", "anneals by molecular dynamics, and relaxations with a learned potential, and not DFT (135 atoms): 94 s on one shared H100.", "relaxations with a learned potential, and not DFT (135 atoms): 1 s on one shared H100.", "rev-vdW-DF2 relaxation of a slab in our DFT code, 4 runs (135 atoms): 136 to 416 s each on 16 vCPUs (AMD EPYC).", "rev-vdW-DF2 single point on a slab in our DFT code, with a search for lower electronic states, 3 runs (135 to 148 atoms): 31 to 456 s each on 16 vCPUs (AMD EPYC, Intel Xeon).", "a search for a fragment's poses with the learned potential PET-MAD (121 atoms): 2,072 s on 16 vCPUs (Intel Xeon).", "a search for a step's saddles with the learned potential PET-MAD, 3 runs (121 to 148 atoms): 2,408 to 6,038 s each on 16 vCPUs (AMD EPYC, Intel Xeon).", "a search for a fragment's poses among spectators with the learned potential PET-MAD (148 atoms): 1,791 s on 16 vCPUs (Intel Xeon).", "rev-vdW-DF2 search for a saddle and its ends in our DFT code, with the learned potential PET-MAD choosing the steps, 2 runs (148 atoms): 1,151 to 1,888 s each on 16 vCPUs (Intel Xeon).", "r²SCAN+rVV10 single point on a slab in our DFT code, with a search for lower electronic states, 2 runs (135 to 148 atoms): 149 to 194 s each on 16 vCPUs (AMD EPYC).", "optB88-vdW single point on a slab in our DFT code, with a search for lower electronic states, 2 runs (135 to 148 atoms): 60 to 127 s each on 16 vCPUs (AMD EPYC, Intel Xeon).", "RPBE single point on a slab in our DFT code, with a search for lower electronic states, 2 runs (135 to 148 atoms): 40 to 82 s each on 16 vCPUs (AMD EPYC, Intel Xeon).", "rev-vdW-DF2 force constants of an adsorbate by finite differences in our DFT code, 3 runs (148 atoms): 442 to 1,286 s each on 16 vCPUs (AMD EPYC, Intel Xeon)."]}